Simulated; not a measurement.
{"title": "SiCl₂(g) + CH₃* → CH₂(SiHCl₂)*, at a surface Si atom at a step's edge on otherwise H-covered 4H-SiC(000-1) with bilayer steps", "sort": "insertion in a surface bond", "process": "epitaxy on 4H-SiC from the vapour, or its doping, pretreatment or contamination", "equation": "SiCl₂(g) + CH₃* → CH₂(SiHCl₂)*", "surface": "H-covered 4H-SiC(000-1) with bilayer steps: the face that ends in C, with a strip of the top bilayer, four zigzag chains wide, that runs along ⟨11-20⟩ and repeats every eight. The slab is two atomic layers thinner between the strips. The site is at the edge that ends in atoms with one dangling bond each. At the other edge, a top atom of Si is bonded to the lower terrace, and one of C bears two H. The terraces are far narrower than an off-axis wafer's, and only one of the polytype's two sorts of bilayer is on top. Each dangling bond bears H, except at the reacting site. The site is two neighbouring atoms of a step's edge (Si and Si), of which the first bears CH₃ and the second H. The step takes place at the first of those two atoms. In the equation, * marks a group on the surface.", "molecules": ["dichlorosilylene"], "series": [{"series": "insertion in a surface bond, as the face changes (reaction: SiCl₂(g) + CH₃* → CH₂(SiHCl₂)*; crystal: 4H-SiC; cover of the other sites: H; other atom's group: H)", "what_changes": "the face", "here": "(000-1) with bilayer steps, at a surface Si atom at a step's edge"}, {"series": "insertion in a surface bond, as the reaction changes (crystal: 4H-SiC; face: (000-1) with bilayer steps; cover of the other sites: H; other atom's group: H; at a surface Si atom at a step's edge)", "what_changes": "the reaction", "here": "SiCl₂(g) + CH₃* → CH₂(SiHCl₂)*"}], "method": {"slab": "The slab has 6 atomic layers, and was built at the bulk's r²SCAN+rVV10 lattice constants. Its lowest two layers are held, as is the underside's ending of H. The top's reconstruction and cover were chosen, and weren't tested against others. For this record DFT relaxed all but the 96 held atoms of the slab's 235 (Si₈₀C₈₁H₇₄), in a periodic cell of 12.30 by 21.30 Å at 90° (2.62 nm²) that is 22.5 Å high.", "dft": "Plane-wave PAW DFT in our DFT code, with a cutoff of 510 eV (around which the plane waves fade out), the single k-point (0.25, 0.25), Gaussian smearing of 0.02 eV and a dipole correction. Each gas is one molecule in a box, at the same cutoff. Structures were converged on r²SCAN+rVV10's own forces, to 0.03 eV/Å unless a doubt says otherwise, by our optimiser, in which a learned potential only chooses the next point. Each energy is then a single point with a search for lower electronic states, magnetic ones included. The values in HSE06-D3(BJ), rev-vdW-DF2, RPBE and ωB97M-V are such single points on r²SCAN+rVV10's structures, and not those methods' own minima or saddles. RPBE has no dispersion term, so can put a state that dispersion binds, as it does a large adsorbed molecule, far too high.", "search": "Paths were searched with the potential PET-MAD (PET-MAD-S 1.6, learned from r²SCAN without spin), with D3(BJ) added. From 3 choices of reacting atoms it relaxed 112 poses with the bonds half made, tried to climb from 17 of them to saddles, and drove the bonds from 10 other starts, and found 18 paths, repeats included. 6 of the lowest paths were then tried in DFT. The record gives one that runs downhill from the gas if there is one, and otherwise the lowest, preferring those without side reactions. Each saddle has a negative curvature in DFT, and was followed down on both sides. A lower path, or another reaction altogether, may exist. Any barrier between the gas and the path's start wasn't searched for in DFT.", "clusters": "A value “on a cluster” is the slab's in ωB97M-V, plus the named method's less ωB97M-V's on C2H10Cl2Si3, which is cut from each structure around the reacting atoms, with H on its 5 cut bonds. A gas is its own cluster. Those runs are our DFT code's, all-electron and scalar-relativistic, with the functionals in x2c-TZVPPall with added diffuse functions, and with no counterpoise correction. CCSD(T) is on restricted Hartree–Fock orbitals, with a frozen core and frozen natural orbitals, in x2c-TZVPPall, and MP2 adds the step to x2c-QZVPPall with diffuse functions, without extrapolating. Whatever the cluster leaves out, such as most of a molecule's binding by dispersion, stays the hybrid's. As a test of the cut, the change from r²SCAN+rVV10 to ωB97M-V in the barrier differs by 0.01 eV between cluster and slab, or 1% of that value.", "zero_point_terms": "They are harmonic, from the vibrations of 8 atoms at and around the reacting bonds, with all the others held. Each is for r²SCAN+rVV10's own states, and needn't suit a method whose value is between others.", "warnings": "The optimiser's points go through the program's interface for dynamics, which can warn of a trajectory's energy whenever the search jumps to an unrelated structure. A real change of electronic state at a given structure shows against its single point, and is then listed as a doubt."}, "known_errors": ["This sort of step hasn't been checked against measurements. Where 17 of our saddles' energies from the gas were set against experiments, mostly for small molecules on silicon and metals, r²SCAN+rVV10 was off by 0.38 eV on average (70% of their mean size), and too low in 16. On the same structures the error was 0.30 eV (55%) in rev-vdW-DF2, 0.28 eV (51%) in RPBE.", "In 94 random steps of this kind, a second search with two to four times the tries found a path more than 0.1 eV lower, or one with no barrier, in 6, where barriers averaged 1.0 eV. Six slower ones hadn't ended, and neither search can find a mechanism that wasn't among its routes.", "On our structures, mostly of non-metals, VASP's single points repeated 133 of r²SCAN+rVV10's barriers to 0.008 eV on average (1% of their mean size), and 159 reaction energies to 0.012 eV (1%). A finer k-mesh moved such values by under 0.01 eV on average (under 1%), and by 0.17 eV at most.", "Energies are electronic ones, extrapolated to no smearing, with no zero-point, thermal or entropy terms and no spin–orbit coupling. They hold for this slab and coverage, and the slab's size wasn't varied for this case."], "reacting_bonds": {"site_and_mechanism": "the Si atom enters the C–H bond", "bonds_to_form": ["Si236–C232", "Si236–H233"], "bonds_to_break": ["C232–H233"]}, "outcome": "One saddle was found on the path.", "values": [{"quantity": "barrier", "definition": "The energy of the saddle less that of the path's start.", "eV": {"r²SCAN+rVV10": 2.04, "CCSD(T) on a cluster": 2.19, "HSE06-D3(BJ)": 2.27, "rev-vdW-DF2": 2.11, "RPBE": 1.92, "ωB97M-V": 2.36}, "agreement": "The slab's 4 methods with dispersion span 0.32 eV, or 16% of r²SCAN+rVV10's value.", "zero_point_term_to_add_eV": {"r²SCAN+rVV10": -0.11}}, {"quantity": "saddle's energy from the gas", "definition": "The energy of the saddle less that of the reactants apart. It's negative where the saddle lies below the gas's level.", "eV": {"r²SCAN+rVV10": 1.33, "CCSD(T) on a cluster": 1.61, "HSE06-D3(BJ)": 1.37, "rev-vdW-DF2": 1.46, "RPBE": 1.96, "ωB97M-V": 1.75}, "agreement": "The slab's 4 methods with dispersion agree on the sign, and span 0.42 eV, or 32% of r²SCAN+rVV10's value. RPBE, without dispersion, has the same sign as r²SCAN+rVV10.", "zero_point_term_to_add_eV": {"r²SCAN+rVV10": -0.08}}, {"quantity": "reverse barrier", "definition": "The energy of the saddle less that of the path's end.", "eV": {"r²SCAN+rVV10": 3.29, "CCSD(T) on a cluster": 3.49, "HSE06-D3(BJ)": 3.39, "rev-vdW-DF2": 3.07, "RPBE": 3.08, "ωB97M-V": 3.55}, "agreement": "The slab's 4 methods with dispersion span 0.48 eV, or 15% of r²SCAN+rVV10's value.", "zero_point_term_to_add_eV": {"r²SCAN+rVV10": -0.09}}, {"quantity": "largest rise", "definition": "Each method's own largest rise from one state to a later one, between the reactants and the products, among the states that it calculated. In r²SCAN+rVV10 it's from the path's start to the saddle.", "eV": {"r²SCAN+rVV10": 2.04, "CCSD(T) on a cluster": 2.19, "HSE06-D3(BJ)": 2.27, "rev-vdW-DF2": 2.11, "RPBE": 1.96, "ωB97M-V": 2.36}, "agreement": "The slab's 4 methods with dispersion span 0.32 eV, or 16% of r²SCAN+rVV10's value.", "zero_point_term_to_add_eV": {"r²SCAN+rVV10": -0.11}}, {"quantity": "adsorption energy", "definition": "The energy of the path's start less that of the reactants apart. It's negative where the gas binds, before it reacts. Only places near the reacting sites were searched.", "eV": {"r²SCAN+rVV10": -0.71, "CCSD(T) on a cluster": -0.58, "HSE06-D3(BJ)": -0.9, "rev-vdW-DF2": -0.64, "RPBE": 0.04, "ωB97M-V": -0.61}, "agreement": "The slab's 4 methods with dispersion agree on the sign, and span 0.29 eV, or 41% of r²SCAN+rVV10's value. RPBE, without dispersion, has the opposite sign to r²SCAN+rVV10.", "zero_point_term_to_add_eV": {"r²SCAN+rVV10": 0.03}}, {"quantity": "reaction energy", "definition": "The energy of the path's end less that of the reactants apart. It's negative where the step releases energy. The product is the minimum in which this path ends, and may not be the lowest.", "eV": {"r²SCAN+rVV10": -1.97, "CCSD(T) on a cluster": -1.88, "HSE06-D3(BJ)": -2.02, "rev-vdW-DF2": -1.61, "RPBE": -1.12, "ωB97M-V": -1.8}, "agreement": "The slab's 4 methods with dispersion agree on the sign, and span 0.41 eV, or 21% of r²SCAN+rVV10's value. RPBE, without dispersion, has the same sign as r²SCAN+rVV10.", "zero_point_term_to_add_eV": {"r²SCAN+rVV10": 0.01}}], "rate_constants": {"about": "log₁₀ of rates in s⁻¹ over one saddle at one site, by harmonic transition-state theory. Each takes its method's energies, and r²SCAN+rVV10's quantum vibrations of the atoms that the zero-point terms cover, with those under 50 cm⁻¹ raised to that. The spread is that of the methods with dispersion. It isn't the whole error, since tunnelling, other paths, anharmonic motion and the other atoms' entropy are left out. None is given where a barrier is too low for the theory, or from a molecule that the method binds by under 3kT. They haven't been checked against measurements, and aren't rates of growth or etching.", "tables": [{"of": "From the gas over the saddle. It's for a free site and an ideal gas at 1 Torr, and holds while adsorbed molecules mostly desorb again. None is given where they would mostly fill the site.", "rates": [{"celsius": 1100, "log10_per_second": {"r²SCAN+rVV10": -3.3, "CCSD(T) on a cluster": -4.3, "HSE06-D3(BJ)": -3.4, "rev-vdW-DF2": -3.8, "RPBE": -5.6, "ωB97M-V": -4.8}, "spread_in_decades": 1.5}, {"celsius": 1350, "log10_per_second": {"r²SCAN+rVV10": -2.4, "CCSD(T) on a cluster": -3.3, "HSE06-D3(BJ)": -2.5, "rev-vdW-DF2": -2.8, "RPBE": -4.4, "ωB97M-V": -3.7}, "spread_in_decades": 1.3}, {"celsius": 1600, "log10_per_second": {"r²SCAN+rVV10": -1.8, "CCSD(T) on a cluster": -2.5, "HSE06-D3(BJ)": -1.9, "rev-vdW-DF2": -2.1, "RPBE": -3.5, "ωB97M-V": -2.9}, "spread_in_decades": 1.1}]}, {"of": "From the path's start over the saddle. The molecule can desorb instead, so this doesn't rank gases by how readily they react.", "rates": [{"celsius": 1100, "log10_per_second": {"r²SCAN+rVV10": 5.4, "CCSD(T) on a cluster": 4.8, "HSE06-D3(BJ)": 4.5, "rev-vdW-DF2": 5.1, "RPBE": null, "ωB97M-V": 4.2}, "spread_in_decades": 1.2}, {"celsius": 1350, "log10_per_second": {"r²SCAN+rVV10": 6.5, "CCSD(T) on a cluster": 6.0, "HSE06-D3(BJ)": 5.8, "rev-vdW-DF2": 6.3, "RPBE": null, "ωB97M-V": 5.5}, "spread_in_decades": 1.0}, {"celsius": 1600, "log10_per_second": {"r²SCAN+rVV10": 7.3, "CCSD(T) on a cluster": 6.9, "HSE06-D3(BJ)": 6.7, "rev-vdW-DF2": 7.1, "RPBE": null, "ωB97M-V": 6.5}, "spread_in_decades": 0.8}]}, {"of": "Backwards from the path's end over the saddle.", "rates": [{"celsius": 1100, "log10_per_second": {"r²SCAN+rVV10": 1.8, "CCSD(T) on a cluster": 1.1, "HSE06-D3(BJ)": 1.4, "rev-vdW-DF2": 2.6, "RPBE": 2.6, "ωB97M-V": 0.8}, "spread_in_decades": 1.8}, {"celsius": 1350, "log10_per_second": {"r²SCAN+rVV10": 3.6, "CCSD(T) on a cluster": 3.0, "HSE06-D3(BJ)": 3.3, "rev-vdW-DF2": 4.3, "RPBE": 4.3, "ωB97M-V": 2.8}, "spread_in_decades": 1.5}, {"celsius": 1600, "log10_per_second": {"r²SCAN+rVV10": 5.0, "CCSD(T) on a cluster": 4.5, "HSE06-D3(BJ)": 4.7, "rev-vdW-DF2": 5.6, "RPBE": 5.6, "ωB97M-V": 4.3}, "spread_in_decades": 1.3}]}]}, "states": {"about": "All of these are r²SCAN+rVV10's, unless a key names another method. An atom's number is its place in the cell, and a bonded neighbour is any atom within about 1.3 times the sum of the covalent radii, which at a saddle can be a mere contact. Energies count from the surface before the step, with any arriving gas far away. An imaginary wavenumber is from DFT's curvature along a direction that the optimiser's model gave, so its size is a lower limit. Stiff vibrations are the harmonic ones above 1300 cm⁻¹, of the atoms around the reacting bonds alone. A slab's gap and edges are those of the whole thin slab at its k-points, surface states and underside included, so they aren't the material's own. Those points omit Γ, so they can overstate even the slab's gap, and serve only to compare states. Where a molecule has no bound empty level, its LUMO is a state of its box. The dipole is the whole cell's, and is positive where its positive end is on top.", "in_order": [{"state": "the surface before the step", "is": "a minimum", "lengths_Å": {"C232–H233": 1.09}, "stiff_vibrations_per_cm": [1446, 1455, 3015, 3096, 3138], "bonded_neighbours_Å": {"C232": "H235 1.09, H233 1.09, H234 1.10, Si19 1.89", "H233": "C232 1.09"}, "bader_charges_e": {"C232": -0.72, "H233": 0.0}, "gap_eV": {"r²SCAN+rVV10": 3.29, "HSE06-D3(BJ)": 3.89}, "band_edges_from_the_vacuum_eV": {"r²SCAN+rVV10": {"highest_filled": -4.52, "lowest_empty": -1.23}, "HSE06-D3(BJ)": {"highest_filled": -4.92, "lowest_empty": -1.02}}, "dipole_e_Å": 2.52}, {"state": "the arriving gas", "is": "a molecule of SiCl₂", "bonded_neighbours_Å": {"Si236": "Cl237 2.08, Cl238 2.08"}, "bader_charges_e": {"Si236": 1.51}, "homo_lumo_gap_eV": {"r²SCAN+rVV10": 3.3, "HSE06-D3(BJ)": 4.12}}, {"state": "the path's start", "is": "a minimum", "energy_eV": -0.71, "lengths_Å": {"Si236–C232": 4.12, "Si236–H233": 3.39, "C232–H233": 1.09}, "stiff_vibrations_per_cm": [1446, 1455, 3027, 3104, 3155], "bonded_neighbours_Å": {"C232": "H233 1.09, H235 1.09, H234 1.10, Si19 1.88", "H233": "C232 1.09", "Si236": "H214 1.88, Cl237 2.13, Cl238 2.13"}, "bader_charges_e": {"C232": -0.75, "H233": 0.01, "Si236": 1.46, "sum over the atoms from the gas": -0.1}, "gap_eV": {"r²SCAN+rVV10": 2.58, "HSE06-D3(BJ)": 3.24}, "dipole_e_Å": 2.03, "other_bonds_since_the_reactants": "H214–Si236 formed"}, {"state": "the saddle", "is": "a saddle", "energy_eV": 1.33, "lengths_Å": {"Si236–C232": 2.19, "Si236–H233": 1.5, "C232–H233": 1.62}, "angles_deg": {"H233–C232–Si236": 43, "C232–H233–Si236": 89}, "imaginary_wavenumber_per_cm": 1310, "stiff_vibrations_per_cm": [1376, 2133, 3019, 3138], "bonded_neighbours_Å": {"C232": "H235 1.09, H234 1.10, Si19 1.90, Si236 2.19", "H233": "Si236 1.50", "Si236": "H233 1.50, Cl238 2.06, Cl237 2.07, C232 2.19"}, "bader_charges_e": {"C232": -1.08, "H233": -0.32, "Si236": 2.08, "sum over the atoms from the gas": 0.53}, "gap_eV": {"r²SCAN+rVV10": 2.45, "HSE06-D3(BJ)": 3.14}, "dipole_e_Å": 2.1}, {"state": "the path's end", "is": "a minimum", "energy_eV": -1.97, "lengths_Å": {"Si236–C232": 1.84, "Si236–H233": 1.47, "C232–H233": 2.81}, "stiff_vibrations_per_cm": [1384, 2268, 3029, 3091], "bonded_neighbours_Å": {"C232": "H235 1.09, H234 1.10, Si236 1.84, Si19 1.91", "H233": "Si236 1.47", "Si236": "H233 1.47, C232 1.84, Cl238 2.06, Cl237 2.06"}, "bader_charges_e": {"C232": -1.49, "H233": -0.68, "Si236": 2.92, "sum over the atoms from the gas": 1.34}, "gap_eV": {"r²SCAN+rVV10": 3.29, "HSE06-D3(BJ)": 3.89}, "dipole_e_Å": 2.07}]}, "structures": {"about": "Positions in Å of the reacting groups and the atoms that hold them, with the vacuum along +z. The slab is periodic in its plane, so two bonded atoms may be printed a cell apart. The minima and saddles are r²SCAN+rVV10's.", "the path's start": "Si19 6.13 8.85 12.57; H214 9.29 7.46 13.08; C232 6.07 7.24 13.54; H233 6.82 6.49 13.32; H234 6.24 7.55 14.58; H235 5.09 6.77 13.51; Si236 9.99 6.45 14.52; Cl237 8.89 7.61 15.93; Cl238 8.65 4.82 14.18", "the saddle": "Si19 6.14 8.86 12.56; H214 9.20 7.48 13.02; C232 6.10 7.20 13.48; H233 7.54 7.33 14.22; H234 5.09 7.06 13.90; H235 6.38 6.28 12.97; Si236 6.88 6.94 15.51; Cl237 5.64 8.30 16.44; Cl238 6.11 5.04 15.76", "the path's end": "Si19 6.14 8.87 12.58; H214 9.22 7.47 13.02; C232 6.08 7.21 13.53; H233 8.20 7.52 15.35; H234 5.03 6.91 13.64; H235 6.58 6.38 13.03; Si236 6.76 7.22 15.24; Cl237 5.79 8.59 16.43; Cl238 6.49 5.36 16.08"}, "run_times": ["relaxations with the learned potential PET-MAD and D3(BJ) (235 atoms): 48 s on 8 vCPUs (Intel Xeon).", "search for the step's paths with the learned potential PET-MAD and D3(BJ) (238 atoms): 6,334 s on 16 vCPUs (AMD EPYC).", "r²SCAN+rVV10 relaxation in our DFT code, with the learned potential PET-MAD choosing the steps, 4 runs (235 to 238 atoms): 66 to 102 s each on 16 vCPUs (AMD EPYC).", "r²SCAN+rVV10 single point in our DFT code, with a search for lower electronic states, 7 runs (235 to 238 atoms): 151 to 496 s each on 16 vCPUs (AMD EPYC, Intel Xeon, Intel Xeon 6975P-C).", "r²SCAN+rVV10 relaxation of a molecule in our DFT code, with the learned potential PET-MAD choosing the steps (3 atoms): 15 s on 8 vCPUs (AMD EPYC).", "r²SCAN+rVV10 single point of a molecule in our DFT code, with a search for lower electronic states (3 atoms): 24 s on 8 vCPUs (AMD EPYC).", "r²SCAN+rVV10 search for saddles and their ends in our DFT code, with the learned potential PET-MAD choosing the steps (238 atoms): 7,876 s on 16 vCPUs (Intel Xeon).", "rev-vdW-DF2 single point of a molecule in our DFT code, with a search for lower electronic states (3 atoms): 11 s on 8 vCPUs (AMD EPYC).", "RPBE single point of a molecule in our DFT code, with a search for lower electronic states (3 atoms): 6 s on 8 vCPUs (AMD EPYC).", "HSE06-D3(BJ) single point of a molecule in our DFT code, with a search for lower electronic states (3 atoms): 16 s on 8 vCPUs (AMD EPYC).", "ωB97M-V single point of a molecule in our DFT code, with a search for lower electronic states (3 atoms): 31 s on 8 vCPUs (AMD EPYC).", "rev-vdW-DF2 single point in our DFT code, with a search for lower electronic states (235 atoms): 85 s on 16 vCPUs (AMD EPYC).", "RPBE single point in our DFT code, with a search for lower electronic states (235 atoms): 76 s on 16 vCPUs (AMD EPYC).", "HSE06-D3(BJ) single point in our DFT code, with a search for lower electronic states (235 atoms): 31 s on one H200.", "ωB97M-V single point in our DFT code, with a search for lower electronic states (235 atoms): 75 s on one H200.", "rev-vdW-DF2 single points on 3 structures in our DFT code, with a search for lower electronic states (238 atoms): 1,158 s on 16 vCPUs (AMD EPYC).", "RPBE single points on 3 structures in our DFT code, with a search for lower electronic states (238 atoms): 706 s on 16 vCPUs (Intel Xeon).", "HSE06-D3(BJ) single points on 3 structures in our DFT code, with a search for lower electronic states (238 atoms): 7,934 s on 16 vCPUs (Intel Xeon).", "a run of our DFT code that needed more memory (238 atoms): 3,808 s on 16 vCPUs (Intel Xeon).", "ωB97M-V single points on 3 structures in our DFT code, with a search for lower electronic states (238 atoms): 8,239 s on 32 vCPUs (AMD EPYC).", "r²SCAN+rVV10 force constants by finite differences in our DFT code, 4 runs (235 to 238 atoms): 500 to 792 s each on 16 vCPUs (AMD EPYC).", "r²SCAN+rVV10 force constants by finite differences in our DFT code (3 atoms): 42 s on 8 vCPUs (AMD EPYC).", "single points of a molecule or a capped cluster in HSE06-D3(BJ), ωB97M-V, r²SCAN+rVV10, in a triple-zeta basis, in our DFT code, 5 runs (3 to 17 atoms): 6 to 14 s each on 8 vCPUs (AMD EPYC, Intel Xeon).", "CCSD(T) of a molecule or a capped cluster in a triple-zeta basis, with MP2 in a quadruple-zeta one, in our DFT code, 2 runs (3 to 14 atoms): 19 to 43 s each on 8 vCPUs (Intel Xeon).", "CCSD(T) of a molecule or a capped cluster in a triple-zeta basis, with MP2 in a quadruple-zeta one, in our DFT code, 3 runs (17 atoms): 40 to 83 s each on 16 vCPUs (AMD EPYC, Intel Xeon)."]}